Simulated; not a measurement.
{"formula": "Ba3SrPt", "space_group": "C2/m", "property": "plasma frequency and Fermi velocity", "method": {"name": "r²SCAN+rVV10", "program": "The DFT code and BoltzTraP2 26.3.1", "known_error": "In our tests on 28 metals, its plasma frequencies missed the measured ones by 13% in the median and were mostly too high, most of all in the magnets Fe and FeSn, at 1.7 and 2.6 times the measured."}, "notes": ["BoltzTraP2 interpolated the bands from 897 irreducible k-points. The sums over the Fermi surface are at 300 K, without spin–orbit coupling. The plasma frequency is Drude's, unscreened. All electrons are taken to have one mean free path λ, which isn't calculated. Correlations that make electrons heavier are left out.", "These are the figures of the magnetic order that is given, and can change much with that order.", "The remaining notes are on the crystal's structure and ground state.", "r²SCAN+rVV10 can give a metal moments that are too large, or that the real one lacks, and can choose the wrong order."], "caution": "The crystal's structure or ground state is in some doubt; see the notes after the results.", "structure": {"cell": {"a": 15.127, "b": 9.167, "c": 7.597, "beta": 105.23}, "sites": [["Ba", "4i", 0.1319, 0, 0.7563], ["Ba", "8j", 0.1127, 0.252, 0.2314], ["Sr", "4i", 0.3749, 0, 0.2504], ["Pt", "2a", 0, 0, 0], ["Pt", "2b", 0, 0.5, 0]], "relaxed_in": "r²SCAN+rVV10", "starting_structure": "a calculated one from the Alexandria database"}, "values": {"plasma_frequency_eV": 1.81, "rms_fermi_velocity_1e5_m_per_s": 3.2, "resistivity_times_mean_free_path_1e-16_ohm_m2": 50.9, "lowest_plasma_frequency_eV": 1.54, "highest_plasma_frequency_eV": 2.09, "resistivity_times_mean_free_path_along_best_axis_1e-16_ohm_m2": 38.4, "resistivity_times_mean_free_path_along_worst_axis_1e-16_ohm_m2": 66.4, "spin_polarisation_of_current_percent": 21}, "ground_state": {"method": "r²SCAN+rVV10", "program": "dft", "energy_above_hull_meV_per_atom": 0, "magnetic_order": "ferromagnetic", "kind_of_order_is_decided_in_this_method": false}, "notes_on_the_results": {"notes": ["The plasma frequency is 2.09 eV at 10° from [10−1], 1.76 at 28° from [101] and 1.54 along b, with a root mean square of 1.81.", "The resistivity times λ is 38.4 × 10⁻¹⁶ Ω m² at 4° from [10−1], 56.2 at 27° from the normal to the ab plane and 66.4 along b, with a harmonic mean of 50.9.", "The mean plasma frequency is 1.40 eV for the majority spin and 1.14 eV for the minority spin, which add in squares. In these sums the two spins have 0.38 and 0.24 states per eV and atom, with root-mean-square velocities of 3.17 and 3.25 × 10⁵ m/s. With one relaxation time, the current's spin polarisation is 21%, in favour of the majority spin.", "The remaining notes are on the crystal's structure and ground state.", "The crystal's relaxation moved far from the starting structure.", "The magnetic order is undecided, since no order with opposed spins was tried."]}, "run_times": {"this_property": ["r²SCAN+rVV10 single point with band energies, 8 runs (10 atoms, 168 k-points, spin-polarised): from 47 s (bands at 46 k-points) to 2.4 min (bands at 320 k-points) on 16 vCPUs (AMD EPYC), summing to 15 min.", "BoltzTraP2, band interpolation and Boltzmann transport, 4 runs (10 atoms, 13 bands): from 2 s (46 irreducible k-points) to 6 s (897 irreducible k-points) on 4 vCPUs, summing to 15 s.", "Together these used 3.9 vCPU-hours."]}}